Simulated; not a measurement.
{"step": "chain-C6* → CCCC* + C2*", "abbreviations": {"chain-C6": "a chain of bare carbon atoms, C6"}, "face": "RuAl(100)", "about": "Part of a survey of atoms and small clusters of C, B, Si and P, some with N or O, which a precursor or co-reactant might leave in the thermal atomic layer deposition of RuAl on itself. The slab was cut from the crystal at rev-vdW-DF2's lattice (a = 2.993 Å), and is 8.8 Å thick, with its lowest 57% of atoms held and Al outermost. In rev-vdW-DF2 it had the lowest surface energy of 8 endings of 5 low-index faces that aren't polar, each in its smallest cell, at chemical potentials midway between those of the film's equilibria with its two neighbouring solids. In rev-vdW-DF2's tests of this slab with Cl, CO and an adatom, a finer k-mesh than the energies' moved an energy of adsorption by up to 0.02 eV (0.9%), a wider cell (where the site was the same) by 0.02 eV (0.9%), and more held layers by 0.02 eV (1.2%), where the percentages are of those energies' mean size.", "method": "Plane-wave PAW DFT in our DFT code. rev-vdW-DF2 made the structures and vibrations, from starts that learned potentials proposed, and r²SCAN+rVV10, optB88-vdW and RPBE are single points on those structures. optB88-vdW is close kin to rev-vdW-DF2, so their agreement shows little, and RPBE has no dispersion, so it binds large fragments too weakly. A star marks what is adsorbed. Each fragment is alone in its cell on a clean face, where a film that grows is crowded and rough. Energies are electronic, with no zero-point energy unless they say so. The slab is Al48Ru36, with its lowest 48 atoms held, in a cell of 1.07 nm² by 25 Å, with a dipole correction. Its k-mesh is 2×2 shifted for structures and 3×3 for energies, which are extrapolated from a Gaussian smearing of 0.2 eV. Each energy had a search for lower electronic states. rev-vdW-DF2's also tested for a magnet, and the other methods have spin only where it found one. Wavenumbers are with the slab held still, so by the reduced mass the stretch of a bond to one of its atoms is too low, by up to about half where that atom is much the lighter. Reactants and products are each at their lowest found, and apart, from runs that aren't among those timed here. Atoms count as bonded within 1.22 times the sum of their covalent radii plus 0.1 Å, and hollows of different stacking aren't told apart.", "search": "The learned potential PET-MAD began 18 scans and 40 guesses with the bonds half made, and refined the lowest, which it also tried at 24 other places. Another learned potential climbed from 32 copies of the lowest tops. DFT tried 3 of the lowest paths, and a lower one may exist. Moves between sites and conformers are taken to be faster than the step. One calculator jumped between all these structures, which is the likely cause of any warning on its trajectory's energy.", "known_errors": ["Against 15 barriers of small molecules on Ru, Rh, Ir and NiAl, derived from measurements (three are those of functionals that match molecular beams, one of them RPBE), the mean absolute error was 0.41 eV (46% of the mean size) in rev-vdW-DF2, 0.50 (55%) in r²SCAN+rVV10, 0.35 (39%) in optB88-vdW and 0.16 (18%) in RPBE. On average rev-vdW-DF2 put the 7 from the gas 0.56 eV (77%) too low, the 5 splittings on the surface 0.29 eV (31%) too low and the 3 recombinations 0.28 eV (22%) too high. In rev-vdW-DF2, 29 differences between them of over 0.2 eV (0.87 on average) were 58% off, and 86% had the right sign. So rev-vdW-DF2 missed our pass mark (0.2 eV and 25%, with differences under 50% off and 85% right in sign). RPBE met it. Trends between faces are barely tested. No measured case had a halogen, a precursor or a large ligand, or was on Mo or a silicide.", "No measured case had B, Si, P, a bare cluster or a C–C scission, and the error in an energy of formation grows with each atom.", "A random 162 steps were searched again on PET-MAD alone, about three times as hard and from another seed. In rev-vdW-DF2 its top was over 0.1 eV lower (about 14% of a typical barrier) in 24, and that much higher in 11. Only 10 of the lower ones were converged saddles that lead to the products, and those were at most 0.5 eV lower.", "As a test of the program alone, VASP made r²SCAN+rVV10 single points on the same structures for 1099 steps of smaller fragments without spin. Its barriers differed from our DFT code's by a mean 0.004 eV (0.6% of their mean size), and by at most 0.03."], "outcome": "The top is a saddle that was converged on DFT's forces, with a negative curvature along its mode. DFT relaxations from its two sides gave the structures before and after it. Those could stop at 0.05 eV/Å, so either may be a shelf and no true minimum.", "top_above_the_reactants_eV": {"rev-vdW-DF2": 1.33, "r²SCAN+rVV10": 1.3, "optB88-vdW": 1.58, "RPBE": 1.86, "range": "0.56 eV, 37% of their mean size (0.28 eV without RPBE)"}, "reaction_energy_eV": {"rev-vdW-DF2": 0.23, "r²SCAN+rVV10": 0.18, "optB88-vdW": 0.35, "RPBE": 0.61, "range": "0.43 eV, 126% of their mean size (0.17 eV without RPBE)", "signs": "agree"}, "rates": {"about": "By transition-state theory, at kT/h over the highest in free energy of the top and the two sides, with no tunnelling, diffusion or count of equivalent paths. Where two fragments meet, a constant is per site, and is to be multiplied by both coverages. The adsorbate's atoms vibrate harmonically on a rigid slab, with imaginary modes and those under 50 cm⁻¹ raised to that, which understates the entropy of what is loosely bound.", "°C": [200, 300, 400], "forward": {"rev-vdW-DF2_zero_point_change_to_the_top_eV": -0.11, "rev-vdW-DF2_prefactor_over_the_top_at_300_°C_per_s": "1.3e+12", "log10_rate_constant_per_s": {"rev-vdW-DF2": [-0.9, 1.4, 3.0], "r²SCAN+rVV10": [-0.6, 1.6, 3.2], "optB88-vdW": [-3.5, -0.8, 1.2], "RPBE": [-6.5, -3.2, -0.9], "range": [5.9, 4.8, 4.1], "range_without_RPBE": [2.9, 2.4, 2.0]}}, "backward": {"rev-vdW-DF2_zero_point_change_to_the_top_eV": -0.04, "rev-vdW-DF2_prefactor_over_the_top_at_300_°C_per_s": "5.4e+12", "log10_rate_constant_per_s": {"rev-vdW-DF2": [1.4, 3.4, 4.8], "r²SCAN+rVV10": [1.2, 3.2, 4.7], "optB88-vdW": [0.1, 2.4, 3.9], "RPBE": [-0.1, 2.1, 3.7], "range": [1.5, 1.3, 1.1], "range_without_RPBE": [1.3, 1.0, 0.9]}}}, "in_rev-vdW-DF2": {"apart": {"chain-C6*": "C to 2 Al (×2); C to 1 Al (×2)", "C2*": "C to 2 Al (×2)", "CCCC*": "C to 2 Al (×4)"}, "along_the_path": {"before": {"eV_against_the_top_on_the_structures_mesh": -1.12, "parting_C2–C3_Å": 1.29, "bonded": "C to 4 Al and 1 Ru (×2); C to 2 Al (×2)"}, "top": {"eV_against_the_top_on_the_structures_mesh": 0.0, "parting_C2–C3_Å": 1.93, "bonded": "C to 2 Al and 1 Ru (×3); C to 3 Al and 1 Ru; C to 2 Al (×2)"}, "after": {"eV_against_the_top_on_the_structures_mesh": -0.78, "parting_C2–C3_Å": 3.25, "bonded": "C to 2 Al and 1 Ru (×3); C to 2 Al (×2); C to 1 Al"}}, "at_the_top": {"bonds_to_the_slab_Å": {"C1–Al(s)": [2.0, 2.18], "C1–Ru(s)": [2.41], "C2–Al(s)": [1.93, 2.41], "C2–Ru(s)": [2.44], "C3–Al(s)": [1.97, 2.4, 2.45], "C3–Ru(s)": [2.24], "C4–Al(s)": [2.36, 2.47], "C5–Al(s)": [2.23, 2.32], "C6–Al(s)": [2.05, 2.07], "C6–Ru(s)": [2.51]}, "own_bonds_Å": {"C1–C2": 1.34, "C3–C4": 1.41, "C4–C5": 1.31, "C5–C6": 1.38}, "bader_charge_e": -4.89, "bader_charges_e": {"C1": -1.11, "C2": -0.79, "C3": -0.85, "C4": -0.32, "C5": -0.67, "C6": -1.16}, "work_function_eV": {"clean": 3.36, "with_it": 4.29}, "d_band_centre_of_the_bonded_atoms_when_clean_eV": -1.24, "largest_move_of_a_slab_atom_Å": 0.25, "wavenumbers_cm-1": "362i 175 223 247 282 306 316 348 375 394 400 449 458 551 902 1204 1366 1666", "structure_Å": "C1 0.00 0.00 1.17; C2 0.75 -1.11 1.13; C3 2.60 -1.61 0.90; C4 3.47 -2.39 1.69; C5 4.48 -3.22 1.57; C6 5.59 -3.92 1.15; Ru(s) 0.34 -0.44 -1.18; Al(s) -0.12 1.71 0.15; Al(s) -1.76 -0.78 0.14; Al(s) 2.49 0.17 0.07; Al(s) 0.64 -2.71 0.05; Ru(s) 2.75 -2.04 -1.29; Al(s) 4.87 -1.59 -0.04; Al(s) 3.21 -4.16 -0.01; Ru(s) 5.28 -3.71 -1.34; Al(s) 5.70 -5.72 0.13; Al(s) 7.30 -3.34 0.18"}}, "run_times": ["a search for a fragment's poses with the learned potential PET-MAD (90 atoms): 709 s on 16 vCPUs (Intel Xeon).", "a search for a step's saddles with the learned potential PET-MAD (90 atoms): 446 s on 16 vCPUs (Intel Xeon).", "rev-vdW-DF2 search for a saddle and its ends in our DFT code, with the learned potential PET-MAD choosing the steps, 2 runs (90 atoms): 626 to 758 s each on 16 vCPUs (AMD EPYC, Intel Xeon).", "rev-vdW-DF2 relaxation of a slab in our DFT code (84 atoms): 28 s on 16 vCPUs (AMD EPYC).", "rev-vdW-DF2 single point on a slab in our DFT code, with a search for lower electronic states, 3 runs (84 to 90 atoms): 19 to 216 s each on 16 vCPUs (AMD EPYC).", "r²SCAN+rVV10 single point on a slab in our DFT code, with a search for lower electronic states, 2 runs (84 to 90 atoms): 89 to 103 s each on 16 vCPUs (AMD EPYC).", "optB88-vdW single point on a slab in our DFT code, with a search for lower electronic states, 2 runs (84 to 90 atoms): 39 to 42 s each on 16 vCPUs (AMD EPYC).", "RPBE single point on a slab in our DFT code, with a search for lower electronic states, 2 runs (84 to 90 atoms): 21 to 49 s each on 16 vCPUs (AMD EPYC, Intel Xeon).", "searches for saddles and their ends with a learned potential, and not DFT (90 atoms): 21 s on one shared H100.", "rev-vdW-DF2 force constants of an adsorbate by finite differences in our DFT code (90 atoms): 709 s on 16 vCPUs (Intel Xeon)."]}